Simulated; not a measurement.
{"formula": "InVF6", "space_group": "Fm-3m", "property": "refractive index and optical absorption", "method": {"name": "r²SCAN+U by independent particles, moved to HSE06's gap, without excitons, local fields, phonons or spin–orbit coupling", "program": "dft", "known_error": "We have no test on magnets, and in our tests on 54 other crystals with direct gaps over 1.2 eV, it missed the refractive index measured below the gap by 3% on average."}, "notes": ["In a magnet one shift for all transitions is crude, and those within an ion's own shell, which colour many such crystals, are missing. Its magnetic order, with its orbitals, has less symmetry than the given structure, and so adds to any difference between polarisations. Domains, or warmth, would average that part out.", "Spin–orbit coupling, which is left out, may change the gap and this spectrum.", "The onsets share the error of HSE06's gap. In our tests on 44 magnetic insulators of 3d metals, HSE06 missed the measured gap, mostly an edge of absorption, by 0.7 eV on average, and was usually too wide.", "The remaining notes are on the crystal's structure and ground state.", "In our tests on five chlorides and bromides, the gap in r²SCAN with a U was up to 1.5 eV too narrow. We have tested no fluoride, whose gap may be several eV too narrow.", "r²SCAN+U can choose the wrong magnetic order, or give one to a crystal that really has none."], "caution": "The crystal's structure or ground state is in some doubt; see the notes after the results.", "structure": {"cell": {"a": 8.011}, "sites": [["In", "4a", 0, 0, 0], ["V", "4b", 0.5, 0.5, 0.5], ["F", "24e", 0.258, 0, 0]], "relaxed_in": "r²SCAN+U (U = 1 eV on V)", "starting_structure": "a calculated one from the Alexandria database"}, "values": {"refractive_index_at_long_wavelengths": 1.43, "electronic_permittivity": 2.04, "refractive_index_at_589_nm": 1.44, "abbe_number": 66, "onset_of_direct_absorption_at_1_per_μm_eV": 3.85, "onset_above_band_gap_eV": 0.18, "onset_of_direct_absorption_at_10_per_μm_eV": 7.5, "direct_absorption_at_589_nm_per_μm": 0, "efficiency_of_an_ideal_solar_cell_0.5_μm_thick_by_direct_absorption_percent": 0.1}, "ground_state": {"method": "r²SCAN+U", "program": "dft", "energy_above_hull_meV_per_atom": 24, "magnetic_order": "ferromagnetic", "kind_of_order_is_decided_in_this_method": false}, "notes_on_the_results": {"notes": ["Every transition is moved up by 1.86 eV, which makes the least direct gap 3.77 eV, as in HSE06. The band gap in HSE06 is 3.67 eV, and without phonons nothing is absorbed between the two.", "The transition across r²SCAN+U's least direct gap, at X, is forbidden or nearly so: its Kane energy 2|p|²/m is under 0.01 eV. No transition at that point up to 3.0 eV higher has a mean Kane energy of 1 eV.", "The polarisations' onsets lie close together: their spread, from where one reaches 1 per μm to where all do, is 0.01 eV.", "Up to 11 eV, the mean ε₂, smoothed, has peaks of 0.74 at 7.7 eV and 2.3 at 10.2 eV.", "The remaining notes are on the crystal's structure and ground state.", "The magnetic order is undecided, since the lowest states are too close to rank with confidence.", "The gap depends on the order: in r²SCAN+U and on the same k-points, another state, with opposed spins and no net moment, has a gap that is 0.10 eV wider."]}, "run_times": {"this_property": ["HSE06 single point (8 atoms, 4×4×4 k-mesh, spin-polarised): 40 s on 16 vCPUs (AMD EPYC).", "r²SCAN+U single point with independent-particle optics, 2 runs (8 atoms, 400 k-points, spin-polarised): 31 s (1 k-point for the optics, 18 empty bands) and 4.5 min (32 empty bands) on 4 vCPUs (AMD EPYC).", "Together these used 31 vCPU-minutes."]}}